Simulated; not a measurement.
{"material": "WTeSe on MgAl₂Se₄", "family": "stacked monolayers of unlike semiconductors", "design": {"first": "MgAl2Se4", "second": "WTeSe"}, "what": "The band offsets of one monolayer on another. The barrier for an electron is the second sheet's conduction edge less the first's, and for a hole the first's valence edge less the second's. Where a sheet's two faces are of different elements, the one named last faces the other sheet. A polar sheet's free structure may be given either way up. No sheet's stability was tested. Structures are Cartesian, in Å.", "method": "Each free sheet is relaxed in r²SCAN+rVV10 within its structure type, after a rough relaxation in PBEsol. Its band edges against the vacuum are HSE06's, with r²SCAN's shift by spin–orbit coupling. A slightly strained common cell, relaxed in r²SCAN+rVV10, adds the dipole that joining makes. It stands for a twisted or incommensurate stack, on which the spacing and binding depend. The sheets' mixing of states and screening of each other are left out, as are excitons, and an alloy is one ordered cell. All is in VASP, without spin polarisation.", "check_against_measurements": {"summary": "No barrier for electrons was scored against a measurement in this family. Five between dichalcogenides of Mo, W or Pt were missed by 0.07 eV on average (Baranowski 2017, Li 2021, Catanzaro 2023, Zhao 2024, Zhang 2025). The one that was found for another sheet, from MoS₂ into BN, is converted from two measurements for holes that disagree (Xing 2020, Huberich 2026), and the calculation is 1.3 eV under their mean. The barrier for holes failed its check, mostly through doubtful measurements that it missed by up to 2.8 eV, as from WSe₂ into SnS₂ (Zribi 2019). It was 0.4 to 0.5 eV too small into BN from three dichalcogenides (Ulstrup 2019, Sushko 2020, Magorrian 2022), and 0.4 too large from MoSe₂ into PbI₂ (Xiao 2020). From WS₂ into GaS it is 0.97 eV, against 0.58 for stoichiometric GaS and 0.92 for a sulphur-poor film (Lu 2021). The least change below is a guess from those misses. No binding energy was checked.", "properties": {"barrier for electrons": {"bar": "unchecked", "least_change_taken_as_resolved": "0.6 eV"}}, "failed": {"barrier for holes": "an error in a change of 1.12 eV, against a bar of 0.35 and 1.07 for predicting no change, mostly through three doubtful measurements among nine"}}, "caution": "Some of these results are doubtful; see the notes after them.", "first": {"name": "MgAl2Se4", "formula": "MgAl2Se4", "structure_type": "octahedra between two planes of tetrahedra", "edges_against_the_facing_vacuum_eV": {"r2SCAN": {"valence": -5.153, "conduction": -3.225}, "HSE06": {"valence": -5.462, "conduction": -3.23}, "HSE06_with_spin_orbit_shift": {"valence": -5.329, "conduction": -3.228}}, "edges_in_this_cell's_zone": ["Γ", "Γ"], "gap_eV": 2.101, "least_direct_gap_eV": 2.101, "vacuum_rise_from_far_to_facing_side_eV": 0.0, "before_relaxing": {"symbols": ["Mg", "Se", "Se", "Al", "Al", "Se", "Se"], "cell": [[3.92225, 0.0, 0.0], [-1.961125, 3.396768, 0.0], [0.0, 0.0, 23.64387]], "positions": [[0.0, 0.0, 11.821935], [1.961125, 1.132256, 13.259772], [-0.0, 2.264512, 10.384098], [1.961125, 1.132256, 15.570261], [-0.0, 2.264512, 8.073609], [0.0, 0.0, 16.64387], [0.0, 0.0, 7.0]]}, "relaxed": {"symbols": ["Mg", "Se", "Se", "Al", "Al", "Se", "Se"], "cell": [[3.870182, 0.0, 0.0], [-1.935091, 3.351676, 0.0], [0.0, 0.0, 23.573022]], "positions": [[0.0, 0.0, 11.786511], [1.935091, 1.117225, 13.23052], [0.0, 2.234451, 10.342501], [1.935091, 1.117225, 15.516418], [0.0, 2.234451, 8.056604], [0.0, 0.0, 16.573022], [0.0, 0.0, 7.0]]}}, "second": {"name": "WTeSe", "formula": "WTeSe", "structure_type": "trigonal prisms, like MoS₂", "edges_against_the_facing_vacuum_eV": {"r2SCAN": {"valence": -5.487, "conduction": -4.011}, "HSE06": {"valence": -5.675, "conduction": -3.876}, "HSE06_with_spin_orbit_shift": {"valence": -5.42, "conduction": -3.926}}, "edges_in_this_cell's_zone": ["K", "K"], "gap_eV": 1.493, "least_direct_gap_eV": 1.493, "vacuum_rise_from_far_to_facing_side_eV": 0.772, "before_relaxing": {"symbols": ["Se", "W", "Te"], "cell": [[3.3667, 0.0, 0.0], [-1.68335, 2.915648, 0.0], [0.0, 0.0, 17.626594]], "positions": [[-0.0, 1.943765, 7.0], [0.0, 0.0, 8.681272], [-0.0, 1.943765, 10.626594]]}, "relaxed": {"symbols": ["Se", "W", "Te"], "cell": [[3.420132, 0.0, 0.0], [-1.710066, 2.961921, 0.0], [0.0, 0.0, 17.471381]], "positions": [[-0.0, 1.974614, 7.0], [-0.0, 0.0, 8.614194], [-0.0, 1.974614, 10.471381]]}}, "alignment": "type II, with electrons in WTeSe and holes in MgAl₂Se₄, 1.48 eV apart", "barriers_from_first_into_second_eV": {"electron": -0.618, "hole": 0.011}, "stack": {"principal_strains": [[0.0103, 0.0103], [-0.01, -0.01]], "spacing_A": 3.563, "rigid_binding_meV_per_A2": 14.33, "rise_of_second_sheet_by_the_dipole_eV": 0.081, "before_relaxing": {"symbols": ["Mg", "Se", "Se", "Al", "Al", "Se", "Se", "Mg", "Se", "Se", "Al", "Al", "Se", "Se", "Mg", "Se", "Se", "Al", "Al", "Se", "Se", "Se", "W", "Te", "Se", "W", "Te", "Se", "W", "Te", "Se", "W", "Te"], "cell": [[6.772154, 0.0, 0.0], [-3.386077, 5.864857, 0.0], [0.0, 0.0, 30.320403]], "positions": [[0.0, 3.909905, 11.786511], [1.128692, 1.954952, 13.23052], [2.257385, 3.909905, 10.342501], [1.128692, 1.954952, 15.516418], [2.257385, 3.909905, 8.056604], [0.0, 3.909905, 16.573022], [0.0, 3.909905, 7.0], [0.0, 0.0, 11.786511], [-2.257385, 3.909905, 13.23052], [2.257385, 0.0, 10.342501], [-2.257385, 3.909905, 15.516418], [2.257385, 0.0, 8.056604], [0.0, 0.0, 16.573022], [0.0, 0.0, 7.0], [3.386077, 1.954952, 11.786511], [4.514769, 0.0, 13.23052], [-1.128692, 1.954952, 10.342501], [4.514769, 0.0, 15.516418], [-1.128692, 1.954952, 8.056604], [3.386077, 1.954952, 16.573022], [3.386077, 1.954952, 7.0], [0.31, 2.124952, 19.849022], [-1.383038, 3.102429, 21.463216], [0.31, 2.124952, 23.320403], [3.696077, 2.124952, 19.849022], [2.003039, 3.102429, 21.463216], [3.696077, 2.124952, 23.320403], [-1.383038, 5.057381, 19.849022], [0.31, 0.17, 21.463216], [-1.383038, 5.057381, 23.320403], [2.003039, 5.057381, 19.849022], [3.696077, 0.17, 21.463216], [2.003039, 5.057381, 23.320403]]}, "relaxed": {"symbols": ["Mg", "Se", "Se", "Al", "Al", "Se", "Se", "Mg", "Se", "Se", "Al", "Al", "Se", "Se", "Mg", "Se", "Se", "Al", "Al", "Se", "Se", "Se", "W", "Te", "Se", "W", "Te", "Se", "W", "Te", "Se", "W", "Te"], "cell": [[6.772154, 0.0, 0.0], [-3.386077, 5.864857, 0.0], [0.0, 0.0, 30.595726]], "positions": [[0.000313, 3.910197, 11.762048], [1.12739, 1.955186, 13.20134], [2.257935, 3.909774, 10.332162], [1.125241, 1.953927, 15.493578], [2.258077, 3.909487, 8.04399], [0.001649, 3.909144, 16.542726], [0.000424, 3.909646, 7.000186], [0.000311, 0.000307, 11.762027], [4.515858, 3.910693, 13.203776], [2.257871, -8.9e-05, 10.332251], [4.516984, 3.913221, 15.496521], [2.257866, -0.000191, 8.044011], [0.002457, 0.001572, 16.5431], [0.000434, -0.000222, 7.000161], [3.386344, 1.95522, 11.762362], [4.516271, -0.00125, 13.203164], [-1.1285, 1.954848, 10.33213], [4.51689, -0.003866, 15.495786], [-1.128406, 1.9547, 8.043977], [3.382735, 1.952802, 16.51698], [3.386447, 1.954686, 7.0], [0.3105, 2.122676, 20.091847], [-1.378304, 3.106265, 21.724868], [0.309669, 2.12323, 23.595723], [3.700171, 2.12774, 20.112695], [2.00004, 3.103604, 21.724499], [3.696372, 2.125568, 23.595223], [-1.38574, 5.060025, 20.091733], [0.307553, 0.169369, 21.720877], [-1.385175, 5.058718, 23.595726], [1.998707, 5.055949, 20.09323], [3.694576, 0.167838, 21.724395], [2.002117, 5.057414, 23.595489]]}}, "notes_on_the_results": {"warnings": ["One barrier is too near zero for this method to settle the type of alignment."]}, "run_times": ["r²SCAN+rVV10 relaxation of a free sheet in VASP, on 8×8 k-points (7 atoms): 272 s on 16 vCPUs (AMD EPYC).", "r²SCAN and HSE06 bands of a free sheet in VASP, on 12×12 k-points (7 atoms): 394 s on 16 vCPUs (AMD EPYC).", "r²SCAN bands of a free sheet with spin–orbit coupling in VASP, on 24×24 k-points (7 atoms): 183 s on 16 vCPUs (AMD EPYC).", "r²SCAN+rVV10 relaxation of a free sheet in VASP, on 9×9 k-points (3 atoms): 325 s on 16 vCPUs (Intel Xeon).", "r²SCAN and HSE06 bands of a free sheet in VASP, on 18×18 k-points (3 atoms): 241 s on 16 vCPUs (Intel Xeon).", "r²SCAN bands of a free sheet with spin–orbit coupling in VASP, on 36×36 k-points (3 atoms): 333 s on 16 vCPUs (AMD EPYC).", "r²SCAN+rVV10 search for the stack's spacing in VASP, on 3×3 k-points (33 atoms): 826 s on 16 vCPUs (AMD EPYC).", "r²SCAN+rVV10 relaxation of the stack in VASP, on 3×3 k-points (33 atoms): 638 s on 16 vCPUs (AMD EPYC).", "r²SCAN+rVV10 energy and dipole of the stack in VASP, on 3×3 k-points (33 atoms): 267 s on 16 vCPUs (Intel Xeon).", "r²SCAN+rVV10 energy and dipole of the stack's lower sheet in VASP, on 3×3 k-points (21 atoms): 329 s on 16 vCPUs (AMD EPYC).", "r²SCAN+rVV10 energy and dipole of the stack's upper sheet in VASP, on 3×3 k-points (12 atoms): 155 s on 16 vCPUs (AMD EPYC)."]}